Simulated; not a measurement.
{"formula": "Ag3Zn12Al", "space_group": "P4/mmm", "property": "Bader charges", "method": {"name": "r²SCAN, with Bader's analysis of the density", "program": "our DFT code", "known_error": "In our tests on over 100 crystals, our DFT code's and VASP's mean charges of an element differed by 0.01 e in the median, and by about 0.3 e at most, in perchlorates, where our DFT code's match a calculation with all the electrons."}, "notes": ["Sites are numbered by element in the order of the structure's list, and are given only where an element's atoms differ by 0.05 e or more.", "A Bader charge is not an oxidation state: in a salt it's usually smaller, and in an alloy it also counts how the atoms share the space.", "Our own script averages the atoms' charges, and gives any maximum of the density on a bond between two like atoms of a non-metal or metalloid to those atoms.", "Electrons between the atoms, as in an electride, count as an atom's unless the density has a maximum there."], "values": {"mean_charges_e": {"Ag": -0.35, "Zn": 0.02, "Al": 0.81}, "charges_of_unlike_sites_e": {"Zn1": 0.13, "Zn2": -0.25, "Zn3": 0.13, "Zn4": 0.12, "Zn5": -0.1}, "mean_basin_volumes_Å3": {"Ag": 17.8, "Zn": 14.3, "Al": 12.1}}, "structure": {"cell": {"a": 3.881, "c": 15.766}, "sites": [["Ag", "1a", 0, 0, 0], ["Ag", "2g", 0, 0, 0.2502], ["Zn", "1c", 0.5, 0.5, 0], ["Zn", "1d", 0.5, 0.5, 0.5], ["Zn", "2h", 0.5, 0.5, 0.2484], ["Zn", "4i", 0, 0.5, 0.1246], ["Zn", "4i", 0, 0.5, 0.3775], ["Al", "1b", 0, 0, 0.5]], "relaxed_in": "r²SCAN", "starting_structure": "a calculated one from the Alexandria database"}, "ground_state": {"method": "r²SCAN", "program": "our DFT code", "energy_above_hull_meV_per_atom": 52, "magnetic_order": "none"}, "run_times": {"this_property": ["Our DFT code, r²SCAN single point with Bader charges (16 atoms, 864 k-points): 24 s on 16 vCPUs (AMD EPYC)."]}}